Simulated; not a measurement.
{"formula": "BaSr5", "space_group": "C2/m", "property": "electric field gradients and quadrupole couplings", "method": {"name": "r²SCAN", "program": "dft", "known_error": "In our tests on 74 crystals, 83 quadrupole couplings of various elements lay typically 10% from the measured ones, and within 25% four times in five, though small ones can be far off."}, "notes": ["The gradients are for atoms at rest. Vzz is the tensor's principal value of largest size. A coupling is the size of eQVzz/h, for the isotope's tabulated quadrupole moment Q (Stone, IAEA, INDC(NDS)-0833, 2021). A site's number counts its element's sites in the structure's order."], "caution": "Some of these results are doubtful; see the notes after them.", "structure": {"cell": {"a": 15.42, "b": 4.901, "c": 9.686, "beta": 108.32}, "sites": [["Ba", "2a", 0, 0, 0], ["Sr", "2c", 0, 0, 0.5], ["Sr", "4i", 0.3318, 0, 0.6607], ["Sr", "4i", 0.3299, 0, 0.1701]], "relaxed_in": "r²SCAN", "starting_structure": "a calculated one from the Alexandria database"}, "values": {"sites": {"Ba": {"Vzz_1e21_V_per_m2": -0.65, "asymmetry": 0.34, "Vzz_axis": "along b", "isotope": "137Ba", "quadrupole_coupling_size_MHz": 3.73, "highest_NQR_line_MHz": 1.9}, "Sr1": {"Vzz_1e21_V_per_m2": 0.59, "asymmetry": 0.59, "isotope": "87Sr", "quadrupole_coupling_size_MHz": 4.32, "highest_NQR_line_MHz": 0.7}, "Sr2": {"Vzz_1e21_V_per_m2": 0.82, "asymmetry": 0.12, "isotope": "87Sr", "quadrupole_coupling_size_MHz": 6.03, "highest_NQR_line_MHz": 1.0}, "Sr3": {"Vzz_1e21_V_per_m2": -0.91, "asymmetry": 0.34, "isotope": "87Sr", "quadrupole_coupling_size_MHz": 6.71, "highest_NQR_line_MHz": 1.11}}}, "ground_state": {"method": "r²SCAN", "program": "dft", "energy_above_hull_meV_per_atom": 0, "magnetic_order": "none"}, "notes_on_the_results": {"notes": ["At Ba, a coarser mesh of k-points changes the gradient by 6%.", "At Sr1, Sr2 and Sr3, a coarser mesh of k-points may change the gradient by up to a quarter, or by 0.04 × 10²¹ V/m² where it is small.", "The remaining notes are on the crystal's structure and ground state.", "The crystal's relaxation moved far from the starting structure.", "No moments are counted, by the atomic spheres and the net moment, but the run that gives the ground state's energy is spin-polarised, which the real crystal may not be. Its spin density's absolute value adds up to 0.50 μB per atom. Other results here may be for a state without spin."]}, "run_times": {"this_property": ["r²SCAN single point with electric field gradients, 2 runs (6 atoms): 13 s (600 k-points) and 22 s (1,152 k-points) on 16 vCPUs (AMD EPYC)."]}}